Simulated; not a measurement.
{"formula": "Ba2Ag5Sn3", "space_group": "Ibam", "property": "electric field gradients and quadrupole couplings", "method": {"name": "r²SCAN", "program": "dft", "known_error": "In our tests on 74 crystals, 83 quadrupole couplings of various elements lay typically 10% from the measured ones, and within 25% four times in five, though small ones can be far off."}, "notes": ["The gradients are for atoms at rest. Vzz is the tensor's principal value of largest size. A coupling is the size of eQVzz/h, for the isotope's tabulated quadrupole moment Q (Stone, IAEA, INDC(NDS)-0833, 2021). A site's number counts its element's sites in the structure's order.", "Spin–orbit coupling is left out, which can move the gradients at and beside Sn. In our tests it moved some heavy elements' by next to nothing, and Bi's in Bi₂Se₃ by over half."], "caution": "Some of these results are doubtful; see the notes after them.", "structure": {"cell": {"a": 11.458, "b": 13.382, "c": 6.871}, "sites": [["Ba", "8j", 0.2353, 0.1241, 0], ["Ag", "4a", 0, 0, 0.25], ["Ag", "8g", 0, 0.2683, 0.25], ["Ag", "8j", 0.1428, 0.3851, 0], ["Sn", "4b", 0.5, 0, 0.25], ["Sn", "8j", 0.1178, 0.8653, 0]], "relaxed_in": "r²SCAN", "starting_structure": "a calculated one from the Alexandria database"}, "values": {"sites": {"Ba": {"Vzz_1e21_V_per_m2": 3.65, "asymmetry": 0.31, "Vzz_axis": "at 38° to its shortest bond (to Ag)", "isotope": "137Ba", "quadrupole_coupling_size_MHz": 20.8, "highest_NQR_line_MHz": 10.6}, "Ag1": {"Vzz_1e21_V_per_m2": 0.4, "asymmetry": 0.15}, "Ag2": {"Vzz_1e21_V_per_m2": 6.6, "asymmetry": 0.14}, "Ag3": {"Vzz_1e21_V_per_m2": 7.32, "asymmetry": 0.52}, "Sn1": {"Vzz_1e21_V_per_m2": 14.1, "asymmetry": 0.86}, "Sn2": {"Vzz_1e21_V_per_m2": -5.07, "asymmetry": 0.42}}}, "ground_state": {"method": "r²SCAN", "program": "dft", "energy_above_hull_meV_per_atom": 47, "magnetic_order": "none"}, "notes_on_the_results": {"notes": ["At Ag1, Ag2, Ag3, Sn1 and Sn2, a coarser mesh of k-points may change the gradient by up to a quarter, or by 0.04 × 10²¹ V/m² where it is small.", "Where the asymmetry is near 1, Vzz's sign and axis say little."]}, "run_times": {"this_property": ["r²SCAN single point with electric field gradients, 2 runs (20 atoms): 29 s (192 k-points) and 38 s (360 k-points) on 16 vCPUs (Intel Xeon)."]}}